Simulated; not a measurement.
{"formula": "Ni2SiO4", "space_group": "Fd-3m", "property": "relaxed structure and ground state", "method": {"name": "PBE", "program": "dft", "in_general": "The crystal is relaxed with density functional theory in a plane-wave PAW code, using PBE, a GGA functional, with spin. DFT starts from a learned potential's guess (PET-MAD or PET-OMat) where that lies near the starting structure, and from the starting structure too where the guess goes far. A few collinear magnetic orders are tried wherever a moment survives, and the relaxation keeps the starting symmetry unless such an order lowers it. All this is at 0 K, for perfectly ordered crystals, without zero-point energy, spin–orbit coupling, a Hubbard U or long-range dispersion forces."}, "values": {"volume_Å3_per_atom": 9.56, "density_g_per_cm3": 5.2, "formation_energy_eV_per_atom": -1.497, "band_gap_eV": 1.26, "least_direct_gap_eV": 1.32, "magnetic_order": "antiferromagnetic", "net_spin_moment_μB_per_formula_unit": 0.0, "largest_atomic_spin_moment_μB": 1.56}, "structure": {"origin_choice": 2, "cell": {"a": 8.121}, "sites": [["Ni", "16c", 0, 0, 0], ["Si", "8b", 0.375, 0.375, 0.375], ["O", "32e", 0.2561, 0.2561, 0.2561]], "relaxed_in": "PBE", "starting_structure": "a measured one from the Crystallography Open Database", "before_relaxation": {"space_group": "Fd-3m", "origin_choice": 2, "cell": {"a": 8.045}, "sites": [["Ni", "16c", 0, 0, 0], ["Si", "8b", 0.375, 0.375, 0.375], ["O", "32e", 0.2561, 0.2561, 0.2561]]}}, "measured": ["Measured at 293 K: a = 8.045 Å (Yamanaka, Physics and Chemistry of Minerals, 1986; COD 9005817). That crystal was made under high pressure. The relaxed volume is 2.9% larger. In the measured cell, the relaxed fractional coordinates put every atom within 0.01 Å of its measured place."], "notes_on_the_results": {"notes": ["Relaxed Ni₂SiO₄: space group Fd-3m, 14 atoms in the primitive cell, 9.56 Å³ per atom, 5.20 g/cm³", "Neighbours: Ni has 6 O at 2.08 Å [NiO₆ octahedron]. Si has 4 O at 1.67 Å [SiO₄ tetrahedron]. O has 1 Si at 1.67 Å and 3 Ni at 2.08 Å. The shortest Ni–Ni distance is 2.87 Å, Ni–Si 3.37 Å and Si–Si 3.52 Å.", "Formation energy: −1.497 eV per atom, from ferromagnetic fcc Ni (space group Fm-3m), Si (space group Fd-3m) and O₂ molecules.", "Magnetism: antiferromagnetic, with no net moment. Spins are opposed in 1/3 of the Ni–Ni pairs at 2.87 Å. The spins form (100) layers 2.0 Å apart, two up and two down. The moments within atomic spheres, whose radii are about 0.4 of each atom's shortest bond and so grow with it, are Ni ±1.56; O ±0.14 and ±0.05 μB.", "This is the lowest state found from six collinear starts. On the structure relaxed from parallel spins, rougher runs with fewer k-points give the states these energies in meV per Ni, by the share of Ni–Ni pairs that are opposed: this order (1/3 at 2.87 Å and 2/3 at 4.97 Å), −11.7; 2/3 at 2.87 Å and 1/3 at 4.97 Å, −5.0; parallel, 0; half at 2.87 Å and half at 4.97 Å, +11.9. With each relaxed and with the full k-points, this state lies 11.7 meV per Ni below parallel spins. The list leaves out further states, from +15.9 up.", "Band gap (PBE): 1.26 eV, indirect. The least direct gap is 1.32 eV. That is in the zone of the magnetic cell, which is twice as large as the crystal's primitive cell and folds its bands."]}, "run_times": {"this_calculation": ["PBE single point, 9 runs: from 3 s (14 atoms, 4×4×4 k-mesh, light settings) to 7 s (28 atoms, 32 k-points, spin-polarised, light settings) on 4 vCPUs (AMD EPYC), summing to 44 s.", "PBE single point (28 atoms, 216 k-points, spin-polarised): 11 s on 16 vCPUs (AMD EPYC).", "PBE relaxation (14 atoms, 4×4×4 k-mesh, spin-polarised, 5 steps): 5 s on 4 vCPUs (AMD EPYC).", "PBE relaxation (28 atoms, 216 k-points, spin-polarised, 4 steps): 24 s on 16 vCPUs (Intel Xeon).", "PBE single point with band energies, 2 runs (28 atoms, 216 k-points, spin-polarised): 26 s (bands at 65 k-points) and 43 s (bands at 28 k-points) on 16 vCPUs.", "Together these used 31 vCPU-minutes."]}}